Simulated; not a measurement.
{"formula": "CaPd2Zn3", "space_group": "Cmcm", "property": "plasma frequency and Fermi velocity", "method": {"name": "r²SCAN", "program": "The DFT code and BoltzTraP2 26.3.1", "known_error": "In our tests on 28 metals, its plasma frequencies missed the measured ones by 13% in the median and were mostly too high, most of all in the magnets Fe and FeSn, at 1.7 and 2.6 times the measured."}, "notes": ["BoltzTraP2 interpolated the bands from 2915 irreducible k-points. The sums over the Fermi surface are at 300 K, without spin–orbit coupling. The plasma frequency is Drude's, unscreened. All electrons are taken to have one mean free path λ, which isn't calculated. Correlations that make electrons heavier are left out."], "values": {"plasma_frequency_eV": 4.11, "rms_fermi_velocity_1e5_m_per_s": 5.6, "resistivity_times_mean_free_path_1e-16_ohm_m2": 18.2, "lowest_plasma_frequency_eV": 2.84, "highest_plasma_frequency_eV": 5.21, "resistivity_times_mean_free_path_along_best_axis_1e-16_ohm_m2": 12.3, "resistivity_times_mean_free_path_along_worst_axis_1e-16_ohm_m2": 32.7}, "structure": {"cell": {"a": 9.485, "b": 8.199, "c": 5.565}, "sites": [["Ca", "4c", 0, 0.1564, 0.25], ["Pd", "8e", 0.2762, 0, 0], ["Zn", "4c", 0, 0.5422, 0.25], ["Zn", "8g", 0.182, 0.7685, 0.25]], "relaxed_in": "r²SCAN", "starting_structure": "a calculated one from the Alexandria database"}, "ground_state": {"method": "r²SCAN", "program": "dft", "energy_above_hull_meV_per_atom": 68, "magnetic_order": "none"}, "notes_on_the_results": {"notes": ["The plasma frequency is 5.21 eV along b, 3.95 along a and 2.84 along c, with a root mean square of 4.11. On their own k-mesh, these sums have 0.37 states per eV and atom at the Fermi level.", "The resistivity times λ is 12.3 × 10⁻¹⁶ Ω m² along b, 19.1 along a and 32.7 along c, with a harmonic mean of 18.2.", "The remaining notes are on the crystal's structure and ground state.", "The crystal lies 68 meV per atom above another structure of this formula, one built by analogy with a form of CaNi₂Zn₃, in space group P6/mmm."]}, "run_times": {"this_property": ["r²SCAN single point with band energies, 11 runs (12 atoms, 200 k-points): from 10 s (bands at 320 k-points) to 61 s (bands at 972 k-points) on 16 vCPUs, summing to 5.5 min.", "BoltzTraP2, band interpolation and Boltzmann transport, 5 runs (12 atoms, 5 bands): from 5 s (64 irreducible k-points) to 55 s (2,915 irreducible k-points) on 4 vCPUs (Intel Xeon), summing to 81 s.", "Together these used 94 vCPU-minutes."]}}